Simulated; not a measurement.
{"formula": "Zr4Fe2N", "space_group": "Fd-3m", "property": "dilute substitutional solute", "of": {"solute": "Nb"}, "method": {"name": "r²SCAN supercell, relaxed in a fixed cell and corrected for its strain", "program": "dft", "known_error": "In pure non-magnetic metals, plain r²SCAN missed 22 measured heats of solution by 0.13 eV on average and up to 0.5, 32 changes of volume by 0.6 Å³ and up to 3.8, with transition metals' the worst, and 18 bindings with a vacancy by 0.07 eV and up to 0.2, and all three heats at saturation were 0.3 to 0.7 eV too high; no compound was checked; no magnet was checked in this functional."}, "notes": ["One atom of Nb took the place of one of Zr or Fe or N in an antiferromagnetic supercell of 56 atoms that repeats every 8.7 Å, and the atoms were relaxed in the fixed cell. Each of nine unlike sites was calculated.", "An element's sites are numbered in the order in which the structure lists them.", "The remaining notes are on the crystal's structure and ground state.", "r²SCAN can give a metal moments that are too large, or that the real one lacks, and can choose the wrong order."], "caution": "The crystal's structure or ground state is in some doubt; see the notes after the results.", "structure": {"origin_choice": 2, "cell": {"a": 12.255}, "sites": [["Zr", "16c", 0, 0, 0], ["Zr", "48f", 0.441, 0.125, 0.125], ["Fe", "32e", 0.2064, 0.2064, 0.2064], ["N", "16d", 0.5, 0.5, 0.5]], "relaxed_in": "r²SCAN", "starting_structure": "a calculated one from the Materials Project"}, "values": {"replaces": "Zr", "site": ["Zr", "16c", 0, 0, 0], "heat_of_solution_from_its_element_eV": -0.38, "chemical_potential_of_the_replaced_atom_for_that_heat_from_its_element_eV": 0.0, "heat_of_solution_at_saturation_eV": -0.38, "change_of_volume_Å3_per_solute_atom": -3.7}, "ground_state": {"method": "r²SCAN", "program": "dft", "energy_above_hull_meV_per_atom": 55, "magnetic_order": "antiferromagnetic"}, "notes_on_the_results": {"notes": ["Its heat of solution on Zr1 is −0.38 eV, counted from bcc Nb (space group Im-3m), so dissolving it gives off heat. By these energies the host lies above a mixture of other phases, and so can't grow in equilibrium. The conditions that those would set stand in for its growth, with a chemical potential, counted from the element at 0 K, of 0.00 eV for Zr. The heat would be −0.28 eV on Zr1, 0.13 eV on Fe, 0.23 eV on Fe, 0.60 eV on Zr2, 0.61 eV on Zr2, 0.63 eV on Zr2, 3.90 eV on N and 4.05 eV on N. None of the compounds of Nb that were calculated would form first in that growth, so the heat at saturation is the same. With little or no cost even then, it may dissolve far beyond the dilute limit, or form a compound that isn't listed. The host lies 55 meV per atom above its competing phases of other formulas, and is taken as level with them for the chemical potentials, which is a convention: setting them by the host and some of those phases could move a heat by many times that much.", "With the Nb on Zr1, relaxing moves the nearest atoms: 6 Fe by 0.07 Å inwards; 2 Zr by 0.03 Å inwards. The Nb stays on the site, and as nearest neighbours has 6 Fe at 2.59 Å and 2 Zr at 3.15 Å. By the cell's stress and the host's bulk modulus, each atom of Nb would shrink the crystal by 3.7 Å³, or 22% of a mean atom's volume. The Nb has next to no moment.", "On Zr1 the Nb would change the volume by −3.1 Å³, has a moment of 0.41 μB, and has 6 Fe at 2.56 Å. On Fe it would change the volume by +5.9 Å³, has a moment of 0.15 μB, and has 9 Zr at 2.72 to 3.22 Å and 3 Fe at 2.79 to 2.82 Å. On Fe it would change the volume by +6.3 Å³, has a moment of 0.10 μB, and has 9 Zr at 2.70 to 3.21 Å and 3 Fe at 2.82 Å. On Zr2 it would change the volume by −4.3 Å³, has next to no moment, and has 2 N at 2.22 Å. On N it would change the volume by +25.2 Å³, ends 0.98 Å off the site, has next to no moment, and has 3 Zr at 2.42 to 2.46 Å.", "No site between the atoms was calculated. Each cell was relaxed again after the Nb had been pushed 0.3 Å off its place, so that no symmetry could hold it. That lowered the cell's energy by 0.70 eV for the lone Nb on N and 0.63 eV for the lone Nb on N, and the results above are for those forms. A lower form may still have been missed. Zero-point motion and the entropy of vibrations are left out.", "The remaining notes are on the crystal's structure and ground state.", "In its magnetic order, a distortion strains the crystal by up to 0.3% and shifts atoms by up to 0.03 Å, which is averaged out in the structure that is given."]}, "run_times": {"this_property": ["Choice of a supercell: 2 s on 16 vCPUs (AMD EPYC).", "r²SCAN single point, 40 runs (56 atoms, spin-polarised): from 52 s (24 k-points) to 12 min (150 k-points) on 16 vCPUs, summing to 2.4 h.", "r²SCAN relaxation in a fixed cell, 29 runs (56 atoms, 24 k-points, spin-polarised): from 86 s to 5.9 min (both of those: 5 steps) on 16 vCPUs, summing to 84 min.", "Together these used 61 vCPU-hours.", "Its runs, timed or not, include those on the perfect crystal, but not any shared ones behind its elements' energies and its competing phases."]}}